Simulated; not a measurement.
{"formula": "Sn3W(PO4)6", "space_group": "R3", "property": "band gap under pressure", "method": {"name": "r²SCAN, from cells of slightly less and more volume with the shape and atoms relaxed, at 0 K", "program": "dft", "known_error": "In our tests of r²SCAN on nine mostly stiff crystals without moments, the gap's dE/d ln V was on average 1.0 eV from the measured one and its dE/dP 7 meV per GPa, though a soft crystal's error per GPa can be many times that."}, "notes": ["The slopes leave out spin–orbit coupling, which can change them.", "The remaining notes are on the crystal's structure and ground state.", "In a wide-gap oxide of Ti, V, Nb, Ta, Mo or W, the gap in r²SCAN is typically 0 to 15% below the measured edge of absorption, by our tests.", "With spin–orbit coupling a gap in r²SCAN is usually too narrow, so it needn't be nearer the real one than the gap without."], "caution": "Some of these results are doubtful; see the notes after them.", "values": {"gap_slope_with_pressure_meV_per_GPa": -1.5, "gap_slope_with_log_volume_eV": 0.09, "least_direct_gap_slope_with_log_volume_eV": -0.31, "hydrostatic_bulk_modulus_GPa": 58.0}, "structure": {"cell": {"a": 8.501, "c": 22.453}, "sites": [["Sn", "3a", 0, 0, 0], ["Sn", "3a", 0, 0, 0.2137], ["Sn", "3a", 0, 0, 0.5053], ["W", "3a", 0, 0, 0.7154], ["P", "9b", -0.0002, 0.2867, 0.6071], ["P", "9b", -0.0037, 0.7163, 0.109], ["O", "9b", -0.0048, 0.8177, 0.7645], ["O", "9b", 0.0059, 0.8085, 0.0507], ["O", "9b", 0.0722, 0.2209, 0.5569], ["O", "9b", 0.0875, 0.2263, 0.2647], ["O", "9b", 0.1878, 0.7441, 0.8271], ["O", "9b", 0.1775, 0.729, 0.1206], ["O", "9b", 0.128, 0.4875, 0.6158], ["O", "9b", 0.1526, 0.4826, 0.3321]], "relaxed_in": "r²SCAN", "starting_structure": "a calculated one from the Materials Project"}, "ground_state": {"method": "r²SCAN", "program": "dft", "energy_above_hull_meV_per_atom": 5, "band_gap_eV": 3.14, "band_gap_with_spin_orbit_eV": 3.01, "magnetic_order": "none"}, "notes_on_the_results": {"notes": ["With 2% less and more volume (steps of 0.02 in ln V), and the shape and atoms relaxed, the pressure changes by +1.20 and −1.12 GPa, which is a bulk modulus of 58.0 GPa. Each 1% of volume changes a by 0.29% and c by 0.42%.", "The r²SCAN gap changes by −6 meV when squeezed and by −2 meV when stretched, so dE/d ln V is 0.09 eV and dE/dP is −1.5 meV per GPa. The two sides differ, so that slope is rough.", "The least direct gap changes by +9 meV when squeezed and by −4 meV when stretched, so its dE/d ln V is −0.31 eV and its dE/dP is 5.4 meV per GPa. The two sides differ, so that slope is rough.", "A slope of under 1 eV in the volume is within the method's error, so even its sign is unsure.", "The remaining notes are on the crystal's structure and ground state.", "The crystal's relaxation moved far from the starting structure."]}, "run_times": {"this_property": ["r²SCAN relaxation in a fixed cell, 5 runs (34 atoms, 98 k-points): from 31 s (5 steps) to 47 s (6 steps) on 16 vCPUs, summing to 3.3 min.", "r²SCAN single point with band energies, 3 runs (34 atoms, 25 k-points): from 14 s to 20 s (both of those: bands at 33 k-points) on 16 vCPUs (AMD EPYC), summing to 54 s.", "Together these used 67 vCPU-minutes."]}}